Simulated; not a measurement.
{"formula": "ScSe2", "space_group": "C2/m", "property": "Seebeck coefficient against doping and temperature", "of": {"carriers": "electrons"}, "method": {"name": "Boltzmann equation at a constant relaxation time, on HSE06's bands with spin–orbit coupling, as our own script fitted them to its levels and r²SCAN's", "program": "The DFT code and BoltzTraP2 26.3.1", "known_error": "In our tests on 16 doped crystals with gaps under 1 eV in r²SCAN, it missed 66 measured coefficients by 20 μV/K in the median, and nine in ten by under 70."}, "notes": ["BoltzTraP2 interpolated the bands from 505 k-points that symmetry leaves distinct, and misses further points near the edges by about 1 meV.", "Each mass is that of one parabolic band with as many electrons and the same conductivity or Seebeck coefficient. Those are of the electrons alone, and count the undoped crystal's own among them.", "The values without an axis are for grains of all orientations side by side. In so low a symmetry the axes are the conductivity's principal ones, which are found anew at each doping and temperature.", "While one sign of carrier conducts, the coefficient depends on how the relaxation time changes with energy, and not on its length. The second set of values has scattering in proportion to the density of states, which in doped crystals missed measurements by more, nearly always falling short, and sometimes had the wrong sign.", "The highest power factor is sought among the dopings of 10¹⁷ to 10²¹ per cm³ that give the coefficient the carriers' own sign, and leave the Fermi level within 0.5 eV of the gap.", "Doping only moves the Fermi level in the static crystal's bands, which is crude at 10²¹ per cm³. Phonon drag and polarons are left out, and whether the crystal can be so doped or so heated isn't calculated."], "caution": "Some of these results are doubtful; see the notes after them.", "structure": {"cell": {"a": 14.258, "b": 3.891, "c": 5.368, "beta": 99.61}, "sites": [["Sc", "4i", 0.1761, 0, 0.2168], ["Se", "4i", 0.1872, 0, 0.7228], ["Se", "4i", 0.459, 0, 0.7884]], "relaxed_in": "r²SCAN", "starting_structure": "a calculated one from the Alexandria database"}, "values": {"net_doping_per_cm3": [1e+18, 1e+19, 1e+20, 1e+21], "seebeck_coefficient_microvolt_per_K": {"300 K": [-469, -275, -108, -32], "600 K": [-565, -368, -184, -59], "900 K": [-486, -424, -235, -80]}, "seebeck_coefficient_with_scattering_by_density_of_states_microvolt_per_K": {"300 K": [-415, -224, -70, -31], "600 K": [-505, -309, -128, -47], "900 K": [-386, -362, -177, -60]}, "seebeck_coefficient_by_axis_microvolt_per_K": {"best conducting": {"300 K": [-469, -275, -108, -33], "600 K": [-566, -369, -186, -61], "900 K": [-542, -427, -238, -83]}, "second": {"300 K": [-467, -273, -105, -25], "600 K": [-557, -361, -175, -47], "900 K": [-339, -409, -221, -68]}, "third": {"300 K": [-473, -279, -113, -36], "600 K": [-574, -377, -193, -64], "900 K": [-565, -436, -246, -86]}}, "conductivity_over_relaxation_time_1e18_per_ohm_m_s": {"300 K": [0.06, 0.6, 5.7, 43], "600 K": [0.056, 0.55, 5.3, 43], "900 K": [0.063, 0.51, 5.0, 42]}, "conductivity_over_relaxation_time_by_axis_1e18_per_ohm_m_s": {"best conducting": {"300 K": [0.1, 1.0, 9.7, 78], "600 K": [0.095, 0.95, 9.1, 77], "900 K": [0.1, 0.89, 8.6, 75]}, "second": {"300 K": [0.051, 0.51, 4.7, 28], "600 K": [0.046, 0.45, 4.3, 28], "900 K": [0.055, 0.4, 3.8, 27]}, "third": {"300 K": [0.027, 0.27, 2.6, 24], "600 K": [0.026, 0.26, 2.6, 24], "900 K": [0.029, 0.25, 2.5, 23]}}, "undoped_seebeck_coefficient_microvolt_per_K": {"600 K": 33, "900 K": 0}, "undoped_seebeck_coefficient_with_scattering_by_density_of_states_microvolt_per_K": {"600 K": 223, "900 K": 116}, "undoped_seebeck_coefficient_by_axis_microvolt_per_K": {"best conducting": {"600 K": 387, "900 K": -190}, "second": {"600 K": -221, "900 K": 276}, "third": {"600 K": -428, "900 K": -313}}, "undoped_conductivity_over_relaxation_time_1e18_per_ohm_m_s": {"600 K": 0.0012, "900 K": 0.036}, "undoped_conductivity_over_relaxation_time_by_axis_1e18_per_ohm_m_s": {"best conducting": {"600 K": 0.0016, "900 K": 0.049}, "second": {"600 K": 0.0016, "900 K": 0.047}, "third": {"600 K": 0.00037, "900 K": 0.012}}, "undoped_carriers_of_each_sign_per_cm3": {"600 K": 1e+16, "900 K": 3.4e+17}, "fermi_level_above_the_conduction_band_bottom_eV": {"300 K": [-0.08, -0.01, 0.08, 0.34], "600 K": [-0.21, -0.09, 0.06, 0.34], "900 K": [-0.36, -0.19, 0.01, 0.33]}, "conductivity_mass_in_electron_masses": {"300 K": [0.47, 0.47, 0.5, 0.65], "600 K": [0.51, 0.51, 0.53, 0.66], "900 K": [0.55, 0.55, 0.56, 0.67]}, "seebeck_mass_in_electron_masses": {"300 K": [0.83, 0.83, 0.85, 1.1], "600 K": [0.87, 0.87, 0.9, 0.99], "900 K": [0.91, 0.91, 0.93, 0.93]}, "highest_power_factor_over_relaxation_time_1e10_W_per_m_K2_s": {"300 K": 6.8, "600 K": 20, "900 K": 34}, "doping_at_that_power_factor_per_cm3": {"300 K": 7e+19, "600 K": 3e+20, "900 K": 4e+20}, "seebeck_coefficient_at_that_power_factor_microvolt_per_K": {"300 K": -131, "600 K": -122, "900 K": -142}, "gap_of_these_bands_eV": 0.87}, "ground_state": {"method": "r²SCAN", "program": "dft", "energy_above_hull_meV_per_atom": 58, "magnetic_order": "none"}, "notes_on_the_results": {"notes": ["The bands are r²SCAN's, corrected by a fit to HSE06's own levels at 53 k-points. Near the edges the fit misses a point that is left out of it by about 4 meV, on average.", "The bands have a gap of 0.87 eV, against a gap of 0.39 eV in r²SCAN with spin–orbit coupling. HSE06 was made self-consistent on a thin k-mesh, which can widen a narrow gap by about 0.05 eV.", "Within 0.3 eV of their bottom, the conduction bands have minima at a point near k = (0, 0.33, 0) (2 valleys). Here k is in the reciprocal axes of the conventional cell. Valleys with a barrier of under 15 meV between them count as one.", "The undoped crystal's own electrons and holes change the coefficient by 10 μV/K or more up to 10¹⁸ per cm³ at 900 K, and the second set's often at heavier doping and lower temperature too. Those values hang on the gap, and on giving electrons and holes the same relaxation time.", "The undoped values hang on the gap, and the coefficient above all on the assumption that electrons and holes have the same relaxation time. At 600 K they hold only for a perfect crystal, since a real one's defects can outnumber so few carriers. At 300 K the gap is too wide for the sums to give them.", "The remaining notes are on the crystal's structure and ground state.", "In r²SCAN, a gap as narrow as this crystal's is often half the real one, or less."]}, "run_times": {"this_property": ["r²SCAN+SOC single point with band energies, 8 runs (6 atoms, 144 k-points): from 10 s (bands at 30 k-points) to 28 s (bands at 115 k-points) on 16 vCPUs (AMD EPYC), summing to 2.2 min.", "Gaussian-process model of a hybrid's correction to the bands, 3 runs: 1 to 2 s each on 4 vCPUs (Intel Xeon), summing to 5 s.", "HSE06+SOC single point with band energies, 2 runs (6 atoms, 30 k-points, light settings): 62 s (bands at 18 k-points) and 1.7 min (bands at 23 k-points) on 16 vCPUs (AMD EPYC).", "BoltzTraP2, band interpolation and Boltzmann transport (6 atoms, 6 bands, 505 irreducible k-points): 9 s on 4 vCPUs (Intel Xeon).", "BoltzTraP2, band interpolation and search for valleys (6 atoms, 6 bands, 505 irreducible k-points): 4 s on 4 vCPUs (Intel Xeon).", "Together these used 80 vCPU-minutes."]}}